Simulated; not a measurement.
{"formula": "C13H10CrO5S", "space_group": "P-1", "property": "orbital make-up of the electronic states", "method": {"name": "r²SCAN+rVV10, with Löwdin's projections of the states", "program": "our DFT code", "known_error": "In our tests on 61 crystals, our DFT code and VASP agreed within 0.05 eV on a centre and 1 point on a share nine times in ten, but another choice of orbitals often changes a share by 10 to 60% of itself, and typically moves a centre by 0.1 eV, or by 0.3 for an early metal's d and 0.7 for a metal's p."}, "notes": ["Our DFT code projects the states on free atoms' orbitals, made orthogonal by Löwdin's method, and our own script averages over energy, so counts and shares are approximate.", "A shell's centre is the mean energy of the middle 80% of its filled states, over all its element's atoms, and its marks are the means around their 10% and 90% points. Its count includes its share of the bonds, so a formally empty shell has one too.", "Energies are from the valence-band top, and states are counted down to −12 eV. A shell may have gaps between its marks, so its centre is a mean and needn't be a level. Weight in a distant band can pull a mark far out, and the centre too.", "The shares of the highest filled and the lowest empty state are means over any states that are degenerate with them. Those within 0.3 eV can differ, since a flatter band nearby can outweigh that state.", "The rest of the states lies in shells that aren't named, such as most elements' outer s, or in no orbital, as between the atoms. Most metals' empty p shells aren't projected on, so their neighbours' counts and shares take in part of that weight."], "caution": "Some of these results are doubtful; see the notes after them.", "structure": {"cell": {"a": 7.325, "b": 9.429, "c": 10.589, "alpha": 70.89, "beta": 73.57, "gamma": 77.42}, "sites": [["Cr", "2i", 0.1668, 0.2994, 0.2375], ["H", "2i", 0.0277, 0.0759, 0.0723], ["H", "2i", 0.0895, 0.1941, 0.6734], ["H", "2i", 0.174, 0.8964, 0.1066], ["H", "2i", 0.2418, 0.9435, 0.6402], ["H", "2i", 0.2826, 0.0668, 0.018], ["H", "2i", 0.2655, 0.3446, 0.7386], ["H", "2i", 0.3111, 0.4305, 0.4337], ["H", "2i", 0.3986, 0.7516, 0.2363], ["H", "2i", 0.4816, 0.4873, 0.2742], ["H", "2i", 0.4413, 0.5805, 0.5677], ["C", "2i", 0.0038, 0.6943, 0.5945], ["C", "2i", 0.0402, 0.659, 0.8444], ["C", "2i", 0.1582, 0.4999, 0.218], ["C", "2i", 0.1641, 0.0163, 0.0968], ["C", "2i", 0.2341, 0.1502, 0.6868], ["C", "2i", 0.3189, 0.0098, 0.6685], ["C", "2i", 0.334, 0.2354, 0.7231], ["C", "2i", 0.3452, 0.3298, 0.0674], ["C", "2i", 0.4021, 0.2039, 0.3161], ["C", "2i", 0.3974, 0.961, 0.2765], ["C", "2i", 0.459, 0.4099, 0.3775], ["C", "2i", 0.4792, 0.8185, 0.2611], ["C", "2i", 0.4957, 0.0499, 0.3103], ["O", "2i", 0.1123, 0.6716, 0.4976], ["O", "2i", 0.1383, 0.6291, 0.2057], ["O", "2i", 0.1686, 0.6371, 0.8945], ["O", "2i", 0.4586, 0.354, 0.9654], ["O", "2i", 0.5049, 0.2573, 0.3689], ["S", "2i", 0.1613, 0.0403, 0.2602]], "relaxed_in": "r²SCAN+rVV10", "starting_structure": "a measured one from the Crystallography Open Database"}, "values": {"filled_shells": {"Cr 3d": {"electrons_per_atom": 5.4, "centre_eV": -1.64, "lower_mark_eV": -6.2, "upper_mark_eV": 0.0}, "H 1s": {"electrons_per_atom": 0.6, "centre_eV": -6.19, "lower_mark_eV": -10.1, "upper_mark_eV": -3.8}, "C 2p": {"electrons_per_atom": 2.6, "centre_eV": -5.58, "lower_mark_eV": -9.0, "upper_mark_eV": -2.0}, "O 2p": {"electrons_per_atom": 4.4, "centre_eV": -6.25, "lower_mark_eV": -9.0, "upper_mark_eV": -2.8}, "S 3p": {"electrons_per_atom": 3.7, "centre_eV": -4.0, "lower_mark_eV": -7.3, "upper_mark_eV": -1.5}}, "shares_within_0.3_eV_of_the_valence_band_top_percent": {"Cr 3d": 58, "O 2p": 21, "C 2p": 16, "S 3p": 2, "the rest": 3}, "shares_within_0.3_eV_of_the_conduction_band_bottom_percent": {"C 2p": 74, "O 2p": 13, "Cr 3d": 6, "H 1s": 1, "S 3p": 1, "the rest": 5}, "shares_of_the_highest_filled_state_percent": {"Cr 3d": 62, "O 2p": 20, "C 2p": 15, "the rest": 2}, "shares_of_the_lowest_empty_state_percent": {"C 2p": 74, "O 2p": 13, "Cr 3d": 5, "H 1s": 2, "S 3p": 1, "the rest": 5}}, "ground_state": {"method": "r²SCAN+rVV10", "program": "our DFT code", "energy_above_hull_meV_per_atom": 351, "magnetic_order": "none"}, "notes_on_the_results": {"notes": ["What a shell has below the lowest energy that is counted, as in the 2s bands of N, O and F, is left out, so its count can be short. That limit may run through a band here, so the marks and centres of H 1s may depend on it.", "The remaining notes are on the crystal's structure and ground state.", "Its volume ends 9% smaller than in the measured structure from which it began. The calculation leaves out thermal and zero-point expansion.", "In our tests on crystals of molecules, so narrow a gap in r²SCAN+rVV10 was typically 25 to 40% narrower than HSE06's."]}, "run_times": {"this_property": ["Our DFT code, r²SCAN+rVV10 single point with density of states (60 atoms, 36 k-points, 336-point k-mesh for the density of states): 2.2 min on 16 vCPUs (AMD EPYC)."]}}